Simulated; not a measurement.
{"formula": "CuAlCr4S8", "space_group": "F-43m", "property": "Raman spectrum", "method": {"name": "harmonic modes at Γ, from force constants by displacements in r²SCAN, and Born charges and Raman tensors by perturbation theory in PBEsol, with Placzek's formula for a powder's areas at 532 nm and 300 K, off resonance", "program": "The DFT code, with our own scripts for the modes, their symmetries and their areas", "known_error": "In our tests on 11 magnets with a gap, ten of them with a U, half of 62 measured Raman lines were met within 1.2%, and nine in ten within 3.8%."}, "notes": ["Strongest means of largest area. Widths aren't calculated, and a narrow line may stand taller.", "At third order the DFT code takes a magnet only in a GGA without a U, whose gap is usually far too narrow, and the response may then be several times too large. So the lines' areas, the permittivity and any longitudinal frequency are unsettled, and nothing that rests on them counts as a value.", "Only a few kinds of bond are examined in naming a mode's motion, so it may also stretch others.", "The magnetic order has less symmetry than the atoms, and the modes are averaged over its domains, so any splitting that it causes is left out.", "Scattering by magnons is left out.", "The remaining notes are on the crystal's structure and ground state.", "r²SCAN can choose the wrong magnetic order, or give one to a crystal that really has none."], "caution": "Some of these results are doubtful; see the notes after them.", "structure": {"cell": {"a": 9.936}, "sites": [["Cu", "4a", 0, 0, 0], ["Al", "4c", 0.25, 0.25, 0.25], ["Cr", "16e", 0.6281, 0.6281, 0.6281], ["S", "16e", 0.3819, 0.3819, 0.3819], ["S", "16e", 0.8667, 0.8667, 0.8667]], "relaxed_in": "r²SCAN", "starting_structure": "a calculated one from the Materials Project"}, "values": {"lines_allowed_by_symmetry": 13, "strongest_line_cm-1": null, "strongest_line_percent_of_area": null, "strongest_line_efficiency_1e-9_per_cm_per_sr": null, "total_efficiency_1e-9_per_cm_per_sr": null, "lines": [{"frequency_cm-1": 123, "symmetry": "T2", "area_percent_of_strongest": null, "kinetic_energy_and_motion": "Cu 75%"}, {"frequency_cm-1": 173, "symmetry": "T2", "area_percent_of_strongest": null, "kinetic_energy_and_motion": "S 39%, Cr 30%, Al 26%"}, {"frequency_cm-1": 204, "symmetry": "E", "area_percent_of_strongest": null, "kinetic_energy_and_motion": "Cr 78%, S 22%"}, {"frequency_cm-1": 249, "symmetry": "T2", "area_percent_of_strongest": null, "kinetic_energy_and_motion": "S 58%, Cr 26%"}, {"frequency_cm-1": 252, "symmetry": "E", "area_percent_of_strongest": null, "kinetic_energy_and_motion": "S 99%"}, {"frequency_cm-1": 292, "symmetry": "A1", "area_percent_of_strongest": null, "kinetic_energy_and_motion": "Cr 82%, S 18%"}, {"frequency_cm-1": 311, "symmetry": "T2", "area_percent_of_strongest": null, "kinetic_energy_and_motion": "S 79%"}, {"frequency_cm-1": 316, "symmetry": "E", "area_percent_of_strongest": null, "kinetic_energy_and_motion": "S 78%, Cr 22%"}, {"frequency_cm-1": 334, "symmetry": "T2", "area_percent_of_strongest": null, "kinetic_energy_and_motion": "S 57%, Cr 42%"}, {"frequency_cm-1": 370, "symmetry": "T2", "area_percent_of_strongest": null, "kinetic_energy_and_motion": "S 58%, Cr 39%"}, {"frequency_cm-1": 383, "symmetry": "A1", "area_percent_of_strongest": null, "kinetic_energy_and_motion": "S 85%; stretches Cu–S"}, {"frequency_cm-1": 396, "symmetry": "A1", "area_percent_of_strongest": null, "kinetic_energy_and_motion": "S 97%"}, {"frequency_cm-1": 428, "symmetry": "T2", "area_percent_of_strongest": null, "kinetic_energy_and_motion": "Al 51%, S 49%; stretches Al–S"}], "optical_modes_by_where_symmetry_allows_them": {"Raman": "3A1 + 3E", "Raman and infrared": "7T2", "neither Raman nor infrared": "3T1"}, "mean_electronic_permittivity_in_PBEsol": null}, "ground_state": {"method": "r²SCAN", "program": "dft", "energy_above_hull_meV_per_atom": 0, "magnetic_order": "antiferromagnetic"}, "notes_on_the_results": {"notes": ["By the unsettled areas, the line of largest area, at 383 cm⁻¹ and of symmetry A1, has an efficiency of 5283 × 10⁻⁹ per cm and steradian, and 34% of the area of all the transverse lines. Together, they have 15608 × 10⁻⁹ per cm and steradian.", "In the vibration at 383 cm⁻¹, with the largest move of an atom taken as 0.1 Å, the first-order changes of length include +0.02 Å for Al–S (2.27 Å long), −0.10 Å for Cu–S (2.29 Å long) and −0.03 to +0.08 Å for Cr–S (2.37 to 2.45 Å long, and changing most at 2.37).", "For the three strongest lines by the unsettled areas, the sites with at least 15% of the kinetic energy are: S2 (83%) in the A1 line at 383 cm⁻¹; S2 (56%) and Cr (39%) in the T2 line at 370 cm⁻¹; S1 (59%) and S2 (20%) in the T2 line at 311 cm⁻¹. An element's sites are numbered in the structure's order.", "With a least direct gap of only 0.73 eV in PBEsol, the Raman strengths are rough, and in our test a gap of 1.2 eV gave ZnO the wrong strongest line. They grow fast as a gap narrows, so any error in the gap shows in them, and a laser of 2.33 eV that is near the real gap, or above it, gives other strengths, by resonance.", "Polar modes are given at their transverse frequencies, with only the Raman area that is scattered within about 15 cm⁻¹ of those. Their longitudinal and oblique waves scatter at other frequencies, up to 442 cm⁻¹, and are left out of the lines, the total and the shares.", "A separate calculation of its harmonic spectrum, by frozen waves, found no imaginary mode at its own wavevectors.", "The remaining notes are on the crystal's structure and ground state.", "Without a U, the gap in r²SCAN of a compound with moments on an open d shell can be several times too narrow."]}, "run_times": {"this_property": ["r²SCAN finite-difference Γ-point phonons with their ground state (28 atoms, 64 k-points, spin-polarised): 11 min on 16 vCPUs (AMD EPYC).", "PBEsol single point, 2 runs (28 atoms, spin-polarised): 19 s (36 k-points) and 2.5 min (64 k-points) on 4 vCPUs.", "PBEsol single point (28 atoms, 96 k-points, spin-polarised): 24 s on 16 vCPUs (Intel Xeon).", "PBEsol DFPT Raman tensors and χ⁽²⁾ with their ground state (28 atoms, 48 k-points, 384-point k-mesh for the field's response in a reduced basis, spin-polarised): 29 min on 32 vCPUs (AMD EPYC).", "PBEsol DFPT permittivity and Born charges with their ground state (28 atoms, 64 k-points, further k-points of its own for the field's response, spin-polarised): 1.7 min on 16 vCPUs (Intel Xeon).", "PBEsol single point with band energies, 2 runs (28 atoms, 96 k-points, spin-polarised): 32 s (bands at 9 k-points) and 36 s (bands at 39 k-points) on 16 vCPUs (Intel Xeon).", "Together these used 19 vCPU-hours."]}}